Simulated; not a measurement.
{"formula": "Ca5Pd2", "space_group": "C2/c", "property": "plasma frequency and Fermi velocity", "method": {"name": "r²SCAN", "program": "The DFT code and BoltzTraP2 26.3.1", "known_error": "In our tests on 28 metals, its plasma frequencies missed the measured ones by 13% in the median and were mostly too high, most of all in the magnets Fe and FeSn, at 1.7 and 2.6 times the measured."}, "notes": ["BoltzTraP2 interpolated the bands from 3186 irreducible k-points. The sums over the Fermi surface are at 300 K, without spin–orbit coupling. The plasma frequency is Drude's, unscreened. All electrons are taken to have one mean free path λ, which isn't calculated. Correlations that make electrons heavier are left out."], "structure": {"cell": {"a": 16.54, "b": 6.696, "c": 7.668, "beta": 97.27}, "sites": [["Ca", "4e", 0, 0.0743, 0.25], ["Ca", "8f", 0.091, 0.3943, 0.9169], ["Ca", "8f", 0.2163, 0.079, 0.3201], ["Pd", "8f", 0.1109, 0.2099, 0.5818]], "relaxed_in": "r²SCAN", "starting_structure": "a calculated one from the Materials Project"}, "values": {"plasma_frequency_eV": 2.73, "rms_fermi_velocity_1e5_m_per_s": 3.81, "resistivity_times_mean_free_path_1e-16_ohm_m2": 27.1, "lowest_plasma_frequency_eV": 2.36, "highest_plasma_frequency_eV": 3.08, "resistivity_times_mean_free_path_along_best_axis_1e-16_ohm_m2": 22.6, "resistivity_times_mean_free_path_along_worst_axis_1e-16_ohm_m2": 35.0}, "ground_state": {"method": "r²SCAN", "program": "dft", "energy_above_hull_meV_per_atom": 0, "magnetic_order": "none"}, "notes_on_the_results": {"notes": ["The plasma frequency is 3.08 eV at 16° from the normal to the ab plane, 2.70 along b and 2.36 at 16° from a, with a root mean square of 2.73.", "The resistivity times λ is 22.6 × 10⁻¹⁶ Ω m² at 15° from the normal to the ab plane, 26.5 along b and 35.0 at 15° from a, with a harmonic mean of 27.1."]}, "run_times": {"this_property": ["r²SCAN single point with band energies, 11 runs (14 atoms, 120 k-points): from 9 s (bands at 57 k-points) to 75 s (bands at 1,103 k-points) on 16 vCPUs (AMD EPYC), summing to 7.5 min.", "BoltzTraP2, band interpolation and Boltzmann transport, 4 runs (14 atoms): from 3 s (7 bands, 57 irreducible k-points) to 9 s (8 bands, 1,103 irreducible k-points) on 4 vCPUs (AMD EPYC), summing to 19 s.", "BoltzTraP2, band interpolation and Boltzmann transport (14 atoms, 8 bands, 3,186 irreducible k-points): 26 s on 32 vCPUs (AMD EPYC).", "Together these used 2.2 vCPU-hours."]}}